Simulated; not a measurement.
{"formula": "Pr2O2S", "space_group": "P-3m1", "property": "lattice thermal conductivity", "of": {"temperature_K": 600}, "method": {"name": "the phonons' Boltzmann equation with three-phonon, four-phonon and isotope scattering, and wave-like tunnelling between branches, on forces from r²SCAN", "program": "Our DFT code, phono3py 4.13 and FourPhonon 1.3, with our own scripts for the force constants", "known_error": "In our test of r²SCAN near 300 K on 44 crystals that are bonded in three dimensions, it lay typically 13% above single crystals' measured values and 50% above polycrystals', and one in ten was off by a factor of 2."}, "notes": ["The crystal is taken as perfectly ordered, and any mixing of its elements on one kind of site, as in a solid solution, would usually lower the conductivity, and greatly if their masses differ widely.", "The conductivity is a mean over directions, for the perfect lattice as it is at 0 K, whether or not that survives to this temperature.", "The force constants were fitted to the forces in 114 randomly displaced supercells, with Born charges found by perturbation theory in our DFT code with r²SCAN.", "The strongest bonds set the cubic forces' share, which says little of a loosely held atom.", "The carriers' medians are weighted by the heat that each mode carries, and that of the free path needn't be the product of the other two. These medians follow whichever modes still carry the heat, so more scattering can raise them.", "Branches are counted from the lowest at each wavevector.", "The phonons' mesh has 2,601 wavevectors, and a listed mode's share of the heat is that of all its equivalent wavevectors together. The modes nearest Γ also stand for the longer waves that the mesh misses, so their shares, and those of the lowest frequencies, depend on the mesh.", "Tunnelling between branches is in the conductivity, and is left out of the shares of the heat and of the medians.", "The grains' walls are taken to scatter every phonon. The values by axis within one grain have the bulk crystal's tunnelling.", "The 4f levels of Pr, which scatter phonons and hold heat in a real crystal, are left out.", "Wavevectors q are in the reciprocal axes of the conventional cell.", "Our tests of these vibrations against measurement had no crystal with a partly filled 4f shell in the core.", "The remaining notes are on the crystal's structure and ground state.", "Pr is calculated as trivalent, with its 4f electrons held in the core, so their moment and levels are left out. Its PAW file is pslibrary's, regenerated with an added f projector that was set by agreement with VASP.", "Pr's filled 4f level can really lie above the anions' bands, and narrow the gap greatly.", "The gap in r²SCAN is usually too narrow, unless a real 4f level lies inside it."], "values": {"conductivity_W_per_m_K": 6.5, "conductivity_by_axis_W_per_m_K": {"a": 7.2, "b": 7.2, "c": 4.9}, "isotopically_pure_conductivity_W_per_m_K": 6.5, "conductivity_in_100_nm_grains_W_per_m_K": 4.3, "conductivity_by_axis_within_one_100_nm_grain_W_per_m_K": {"a": 5.1, "b": 5.1, "c": 2.9}, "frequency_below_which_heat_is_carried_in_100_nm_grains_cm-1": {"50%": 82, "90%": 169}, "percent_of_heat_by_the_lowest_three_branches_in_100_nm_grains": 76, "lattice_thermal_diffusivity_mm2_per_s": 3.1, "isochoric_heat_capacity_MJ_per_m3_K": 2.07, "heat_carriers": {"median_free_path_nm": 34, "median_speed_km_per_s": 2.8, "median_lifetime_ps": 11, "percent_of_heat_capacity_that_carries_half_the_heat": 1.5}, "frequency_below_which_heat_is_carried_cm-1": {"50%": 65, "90%": 141}, "percent_of_heat_by_frequency_cm-1": {"0 to 20": 3, "20 to 40": 23, "40 to 60": 18, "60 to 80": 18, "80 to 100": 14, "100 to 120": 9, "120 to 140": 5, "140 to 160": 3, "160 to 180": 2, "180 to 200": 2, "over 200": 4}, "percent_of_heat_by_branch": {"1": 30, "2": 24, "3": 29, "4": 5, "5": 5, "6": 2, "7 to 15": 4}, "modes_that_carry_the_most_heat": [{"branch": 3, "at": "q = (1/17, 0, 0)", "equivalent_wavevectors": 6, "frequency_cm-1": 31, "speed_km_per_s": 5.5, "lifetime_ps": 72, "percent_of_heat": 6.2}, {"branch": 3, "at": "q = (0, 0, 1/9)", "equivalent_wavevectors": 2, "frequency_cm-1": 29, "speed_km_per_s": 5.3, "lifetime_ps": 130, "percent_of_heat": 3.6}, {"branch": 3, "at": "q = (1/17, 0, 1/9)", "equivalent_wavevectors": 6, "frequency_cm-1": 43, "speed_km_per_s": 5.4, "lifetime_ps": 34, "percent_of_heat": 2.5}, {"branch": 1, "at": "q = (0, 1/17, 1/9)", "equivalent_wavevectors": 6, "frequency_cm-1": 24, "speed_km_per_s": 3.0, "lifetime_ps": 93, "percent_of_heat": 2.1}, {"branch": 3, "at": "q = (1/17, 1/17, 1/9)", "equivalent_wavevectors": 12, "frequency_cm-1": 61, "speed_km_per_s": 5.1, "lifetime_ps": 14, "percent_of_heat": 1.5}, {"branch": 1, "at": "q = (1/17, 0, 0)", "equivalent_wavevectors": 6, "frequency_cm-1": 16, "speed_km_per_s": 2.9, "lifetime_ps": 62, "percent_of_heat": 1.5}, {"branch": 3, "at": "q = (0, 1/17, 1/9)", "equivalent_wavevectors": 6, "frequency_cm-1": 43, "speed_km_per_s": 5.4, "lifetime_ps": 20, "percent_of_heat": 1.4}, {"branch": 1, "at": "q = (0, 2/17, 1/9)", "equivalent_wavevectors": 6, "frequency_cm-1": 36, "speed_km_per_s": 2.6, "lifetime_ps": 98, "percent_of_heat": 1.3}], "heat_capacity_weighted_anharmonic_linewidth_percent_of_frequency": 2.8, "cubic_forces_at_classical_thermal_displacements_percent_of_harmonic": 21, "four_phonon_percent_of_heat_carrying_phonons_scattering": 8, "tunnelling_percent_of_conductivity": 2}, "structure": {"cell": {"a": 4.014, "c": 6.896}, "sites": [["Pr", "2d", "1/3", "2/3", 0.2803], ["O", "2d", "1/3", "2/3", 0.629], ["S", "1a", 0, 0, 0]], "relaxed_in": "r²SCAN", "starting_structure": "a calculated one from the Materials Project"}, "ground_state": {"method": "r²SCAN", "program": "our DFT code", "energy_above_hull_meV_per_atom": 0, "magnetic_order_without_4f_moments": "none"}, "notes_on_the_results": {"notes": ["The conductivity would be 10% higher without four-phonon scattering, and 1% lower in the relaxation-time approximation.", "Our own correction for the longest sound waves, which phono3py's mesh samples poorly, gives 9% of the conductivity.", "Tunnelling isn't calculated again for the mean values without four-phonon scattering, with one isotope of each element and in grains, but is held at 0.16 W/(m K).", "By the fitted force constants, the lowest optical mode at Γ is 107 cm⁻¹, moving the atoms mostly perpendicular to c, with 98% of its kinetic energy on Pr; and the lowest mode of the waves that double the cell, at A, is 64 cm⁻¹, moving the atoms mostly perpendicular to c, with 92% of its kinetic energy on Pr.", "A separate calculation of its harmonic spectrum, by frozen waves, found no imaginary mode at its own wavevectors."]}, "run_times": {"this_property": ["Drawing of randomly displaced supercells: 1 s on 4 vCPUs (AMD EPYC).", "Our DFT code, r²SCAN single point, 116 runs: from 8 s (20 atoms, 2×2×2 k-mesh) to 24 s (30 atoms, 12 k-points) on 4 vCPUs (AMD EPYC), summing to 26 min.", "Our DFT code, r²SCAN single point, 2 runs (30 atoms, 18 k-points): 14 s each on 16 vCPUs (AMD EPYC).", "Our DFT code, r²SCAN DFPT permittivity and Born charges with their ground state (5 atoms, 144 k-points, 144-point k-mesh for the field's response in a reduced basis, 600-point k-mesh for the sum of the electric susceptibility): 69 s on 4 vCPUs (AMD EPYC).", "phono3py and FourPhonon, phonon Boltzmann transport with three-phonon scattering and randomly sampled four-phonon processes, after a fit of force constants to given forces (5 atoms, 2,601 three-phonon q-points): 2.5 min on 16 vCPUs (AMD EPYC).", "Together these used 2.6 vCPU-hours."]}}